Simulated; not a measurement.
{"formula": "FeBr2·4H2O", "space_group": "P2_1/c", "property": "phonon spectrum", "method": {"name": "harmonic phonons by finite displacements in r²SCAN+U+rVV10", "program": "The DFT code for the forces and phonopy 4.13 for the interpolation, with our own scripts for the force constants and sums", "known_error": "In our tests of r²SCAN on magnetic insulators, mostly with a U, the highest optical frequency at Γ, without any longitudinal shift, was typically 1% from the measured one and at worst 35% (17 crystals), and the entropy, which lacks the spins' part, up to 22% too low (4)."}, "notes": ["The force constants are from frozen waves at 8 distinct wavevectors, on a superlattice that is at least 12 Å across.", "The LO–TO splitting is from Born charges and ε∞ found by perturbation theory with PBEsol+U, on the crystal as relaxed in PBEsol+U, with a U of 3.5 eV on Fe, so the longitudinal modes and the highest frequency are less sure than the rest.", "The optical frequencies at Γ are without the shift of the longitudinal modes.", "The sums over the modes are given whether or not the crystal survives to each temperature, and leave out anharmonicity, thermal expansion and the spins' part.", "The low modes, which move whole molecules or free atoms against one another, weren't tested against measurement.", "An instability between the calculated wavevectors could be missed, as could a weak one to a uniform strain.", "The Debye temperature is that of a Debye spectrum with the same mean frequency, and can lie far from the usual one, which rests on the sound waves.", "The dispersion's lines are in the reciprocal axes of the conventional cell, and run from Γ up to the wave that doubles the primitive cell. A point with * is interpolated, which is least sure for the lowest branches, and can make a real mode imaginary. At ζ = 0 the longitudinal modes have their shift for that direction.", "Wavevectors q are in the reciprocal axes of the conventional cell.", "The remaining notes are on the crystal's structure and ground state.", "In our tests on oxides, the gap in r²SCAN with a U missed measured ones by 0.5 eV on average, and was about as often too wide as too narrow.", "r²SCAN+U+rVV10 can choose the wrong magnetic order, or give one to a crystal that really has none."], "caution": "Some of these results are doubtful; see the notes after them.", "structure": {"cell": {"a": 6.114, "b": 6.973, "c": 8.609, "beta": 110.57}, "sites": [["Fe", "2a", 0, 0, 0], ["O", "4e", 0.0006, 0.0002, 0.246], ["O", "4e", 0.2351, 0.2263, 0.0582], ["H", "4e", 0.1076, 0.5681, 0.213], ["H", "4e", 0.1099, 0.5671, 0.8409], ["H", "4e", 0.3406, 0.2341, 0.9954], ["H", "4e", 0.3402, 0.2343, 0.1738], ["Br", "4e", 0.3405, 0.7373, 0.0848]], "relaxed_in": "r²SCAN+U+rVV10 (U = 2.5 eV on Fe)", "starting_structure": "a calculated one from the Materials Project"}, "values": {"has_imaginary_modes": false, "highest_frequency_cm-1": 3623, "optical_frequencies_at_gamma_cm-1": [54, 58, 60, 61, 64, 66, 78, 89, 89, 89, 102, 105, 106, 112, 114, 124, 131, 152, 153, 165, 168, 169, 179, 179, 179, 182, 188, 192, 201, 202, 206, 256, 292, 310, 313, 314, 342, 363, 375, 383, 403, 405, 426, 433, 467, 468, 478, 532, 541, 545, 549, 563, 583, 594, 598, 632, 641, 648, 649, 653, 658, 667, 679, 1607, 1608, 1609, 1622, 1628, 1630, 1637, 1652, 3476, 3476, 3478, 3484, 3488, 3489, 3500, 3508, 3516, 3523, 3536, 3563, 3565, 3566, 3594, 3597], "highest_longitudinal_frequency_at_gamma_cm-1": 3623, "frequencies_at_zone_boundary_cm-1": {"q = (1/2, 0, 0)": [25, 53, 57, 60, 61, 63, 68, 75, 76, 85, 86, 87, 88, 89, 98, 103, 113, 124, 124, 129, 153, 153, 167, 167, 169, 174, 178, 180, 183, 186, 191, 203, 204, 205, 246, 292, 311, 313, 324, 346, 364, 374, 384, 403, 403, 430, 436, 464, 465, 483, 535, 548, 550, 551, 562, 580, 592, 598, 632, 633, 647, 652, 654, 655, 670, 679, 1607, 1608, 1609, 1622, 1629, 1636, 1640, 1659, 3475, 3480, 3484, 3487, 3489, 3499, 3508, 3516, 3522, 3535, 3537, 3562, 3565, 3566, 3597, 3609], "q = (0, 1/2, 0)": [33, 33, 41, 41, 64, 64, 65, 65, 74, 74, 88, 88, 93, 93, 108, 108, 111, 111, 131, 131, 161, 161, 165, 165, 174, 174, 176, 176, 186, 186, 193, 193, 203, 203, 269, 269, 314, 314, 336, 336, 377, 377, 380, 380, 419, 419, 464, 464, 491, 491, 536, 536, 544, 544, 579, 579, 596, 596, 638, 638, 658, 658, 666, 666, 682, 682, 1608, 1608, 1614, 1614, 1627, 1627, 1645, 1645, 3476, 3476, 3480, 3480, 3488, 3488, 3505, 3505, 3519, 3519, 3547, 3547, 3565, 3565, 3607, 3607], "q = (0, 0, 1/2)": [35, 35, 43, 43, 59, 59, 66, 66, 76, 76, 83, 83, 95, 95, 106, 106, 117, 117, 126, 126, 153, 153, 176, 176, 177, 177, 181, 181, 188, 188, 193, 193, 195, 195, 277, 277, 304, 304, 344, 344, 370, 370, 397, 397, 405, 405, 452, 452, 477, 477, 548, 548, 550, 550, 566, 566, 585, 585, 632, 632, 646, 646, 655, 655, 678, 678, 1616, 1616, 1621, 1621, 1625, 1625, 1639, 1639, 3477, 3477, 3478, 3478, 3500, 3500, 3505, 3505, 3529, 3529, 3562, 3562, 3565, 3565, 3597, 3597], "q = (1/2, 0, 1/2)": [39, 39, 46, 46, 64, 64, 74, 74, 78, 78, 90, 90, 94, 94, 106, 106, 117, 117, 124, 124, 154, 154, 170, 170, 176, 176, 180, 180, 181, 181, 195, 195, 201, 201, 270, 270, 307, 307, 351, 351, 368, 368, 401, 401, 404, 404, 456, 456, 476, 476, 545, 545, 549, 549, 575, 575, 592, 592, 633, 633, 637, 637, 664, 664, 676, 676, 1611, 1611, 1622, 1622, 1630, 1630, 1637, 1637, 3478, 3478, 3482, 3482, 3501, 3501, 3504, 3504, 3529, 3529, 3551, 3551, 3565, 3565, 3603, 3603], "q = (0, 1/2, 1/2)": [43, 43, 55, 55, 56, 56, 71, 71, 77, 77, 85, 85, 95, 95, 108, 108, 111, 111, 128, 128, 159, 159, 170, 170, 178, 178, 181, 181, 184, 184, 192, 192, 193, 193, 274, 274, 304, 304, 355, 355, 369, 369, 378, 378, 421, 421, 475, 475, 481, 481, 525, 525, 552, 552, 573, 573, 592, 592, 636, 636, 643, 643, 678, 678, 682, 682, 1616, 1616, 1620, 1620, 1625, 1625, 1637, 1637, 3475, 3475, 3478, 3478, 3502, 3502, 3503, 3503, 3525, 3525, 3543, 3543, 3565, 3565, 3606, 3606], "q = (1/2, 1/2, 1/2)": [48, 48, 53, 53, 63, 63, 80, 80, 80, 80, 87, 87, 95, 95, 108, 108, 114, 114, 125, 125, 158, 158, 167, 167, 172, 172, 177, 177, 180, 180, 196, 196, 197, 197, 273, 273, 305, 305, 361, 361, 369, 369, 370, 370, 420, 420, 470, 470, 485, 485, 512, 512, 552, 552, 578, 578, 596, 596, 636, 636, 644, 644, 671, 671, 688, 688, 1613, 1613, 1623, 1623, 1629, 1629, 1634, 1634, 3479, 3479, 3480, 3480, 3501, 3501, 3505, 3505, 3526, 3526, 3545, 3545, 3565, 3565, 3604, 3604], "q = (1/2, 1/2, 0)": [57, 57, 59, 59, 65, 65, 72, 72, 82, 82, 84, 84, 91, 91, 99, 99, 116, 116, 128, 128, 160, 160, 163, 163, 171, 171, 176, 176, 179, 179, 194, 194, 204, 204, 268, 268, 313, 313, 340, 340, 370, 370, 382, 382, 419, 419, 462, 462, 492, 492, 513, 513, 546, 546, 576, 576, 594, 594, 638, 638, 658, 658, 666, 666, 683, 683, 1608, 1608, 1614, 1614, 1633, 1633, 1647, 1647, 3476, 3476, 3486, 3486, 3501, 3501, 3507, 3507, 3519, 3519, 3547, 3547, 3565, 3565, 3604, 3604]}, "dispersion_cm-1": {"(ζ, 0, 0)": {"ζ = 0": [0, 0, 0, 54, 58, 60, 61, 64, 66, 78, 89, 89, 89, 102, 106, 108, 113, 114, 124, 138, 152, 153, 168, 169, 177, 179, 179, 179, 183, 188, 193, 202, 206, 214, 256, 292, 310, 314, 314, 342, 363, 375, 383, 403, 405, 426, 433, 467, 468, 478, 532, 545, 549, 555, 563, 583, 594, 602, 632, 641, 648, 649, 653, 658, 667, 679, 1607, 1608, 1609, 1622, 1628, 1630, 1648, 1652, 3476, 3476, 3478, 3487, 3488, 3500, 3508, 3516, 3523, 3536, 3539, 3563, 3565, 3566, 3597, 3615], "ζ = 1/4*": [18, 27, 50, 53, 59, 62, 63, 68, 69, 80, 87, 89, 95, 97, 97, 104, 113, 120, 124, 134, 152, 153, 166, 172, 173, 174, 177, 179, 184, 189, 190, 203, 208, 208, 250, 292, 310, 313, 320, 344, 363, 374, 383, 403, 405, 428, 435, 466, 466, 481, 534, 544, 549, 556, 563, 581, 593, 599, 634, 635, 648, 650, 652, 659, 668, 679, 1607, 1608, 1609, 1622, 1630, 1630, 1646, 1655, 3476, 3479, 3480, 3487, 3488, 3498, 3511, 3516, 3522, 3536, 3537, 3561, 3565, 3566, 3598, 3612], "ζ = 1/2": [25, 53, 57, 60, 61, 63, 68, 75, 76, 85, 86, 87, 88, 89, 98, 103, 113, 124, 124, 129, 153, 153, 167, 167, 169, 174, 178, 180, 183, 186, 191, 203, 204, 205, 246, 292, 311, 313, 324, 346, 364, 374, 384, 403, 403, 430, 436, 464, 465, 483, 535, 548, 550, 551, 562, 580, 592, 598, 632, 633, 647, 652, 654, 655, 670, 679, 1607, 1608, 1609, 1622, 1629, 1636, 1640, 1659, 3475, 3480, 3484, 3487, 3489, 3499, 3508, 3516, 3522, 3535, 3537, 3562, 3565, 3566, 3597, 3609]}, "(0, ζ, 0)": {"ζ = 0": [0, 0, 0, 54, 58, 60, 61, 64, 66, 78, 89, 89, 90, 102, 105, 106, 112, 114, 128, 131, 153, 165, 168, 169, 169, 179, 179, 179, 182, 189, 192, 201, 202, 206, 256, 292, 310, 313, 314, 342, 363, 375, 383, 405, 425, 427, 433, 468, 478, 515, 532, 541, 545, 549, 563, 583, 594, 598, 632, 641, 648, 653, 658, 667, 672, 679, 1607, 1608, 1610, 1622, 1628, 1630, 1637, 1652, 3476, 3478, 3479, 3484, 3488, 3489, 3500, 3511, 3516, 3523, 3536, 3563, 3565, 3566, 3594, 3623], "ζ = 1/4*": [16, 22, 32, 55, 57, 59, 64, 64, 69, 77, 85, 89, 93, 100, 103, 108, 111, 113, 130, 131, 156, 164, 167, 167, 170, 176, 177, 180, 182, 190, 190, 199, 202, 205, 260, 283, 312, 314, 324, 341, 366, 375, 381, 406, 409, 426, 443, 475, 491, 495, 536, 538, 539, 549, 568, 589, 591, 598, 638, 642, 644, 656, 661, 673, 676, 678, 1608, 1609, 1609, 1619, 1627, 1628, 1640, 1650, 3477, 3477, 3478, 3483, 3488, 3489, 3501, 3509, 3517, 3521, 3539, 3558, 3565, 3565, 3598, 3618], "ζ = 1/2": [33, 33, 41, 41, 64, 64, 65, 65, 74, 74, 88, 88, 93, 93, 108, 108, 111, 111, 131, 131, 161, 161, 165, 165, 174, 174, 176, 176, 186, 186, 193, 193, 203, 203, 269, 269, 314, 314, 336, 336, 377, 377, 380, 380, 419, 419, 464, 464, 491, 491, 536, 536, 544, 544, 579, 579, 596, 596, 638, 638, 658, 658, 666, 666, 682, 682, 1608, 1608, 1614, 1614, 1627, 1627, 1645, 1645, 3476, 3476, 3480, 3480, 3488, 3488, 3505, 3505, 3519, 3519, 3547, 3547, 3565, 3565, 3607, 3607]}, "(0, 0, ζ)": {"ζ = 0": [0, 0, 0, 54, 58, 60, 61, 64, 66, 78, 89, 89, 89, 102, 106, 106, 114, 124, 129, 136, 152, 153, 168, 168, 169, 179, 179, 179, 183, 188, 192, 202, 203, 206, 256, 292, 310, 314, 318, 342, 367, 375, 383, 403, 405, 426, 433, 467, 470, 478, 532, 542, 545, 549, 563, 583, 594, 599, 632, 641, 648, 649, 653, 658, 667, 679, 1608, 1609, 1614, 1622, 1628, 1630, 1638, 1652, 3476, 3476, 3478, 3485, 3488, 3500, 3508, 3508, 3523, 3536, 3563, 3565, 3566, 3575, 3597, 3599], "ζ = 1/4*": [18, 22, 39, 49, 56, 61, 63, 63, 71, 76, 81, 87, 96, 103, 103, 107, 113, 123, 124, 133, 152, 154, 169, 173, 174, 179, 179, 181, 186, 186, 190, 200, 200, 202, 263, 288, 306, 308, 332, 343, 367, 374, 386, 404, 405, 415, 440, 464, 470, 480, 538, 544, 551, 551, 559, 579, 588, 594, 631, 640, 642, 651, 652, 657, 672, 679, 1612, 1613, 1614, 1621, 1626, 1632, 1634, 1647, 3476, 3477, 3478, 3481, 3493, 3501, 3506, 3507, 3524, 3534, 3562, 3565, 3565, 3570, 3597, 3598], "ζ = 1/2": [35, 35, 43, 43, 59, 59, 66, 66, 76, 76, 83, 83, 95, 95, 106, 106, 117, 117, 126, 126, 153, 153, 176, 176, 177, 177, 181, 181, 188, 188, 193, 193, 195, 195, 277, 277, 304, 304, 344, 344, 370, 370, 397, 397, 405, 405, 452, 452, 477, 477, 548, 548, 550, 550, 566, 566, 585, 585, 632, 632, 646, 646, 655, 655, 678, 678, 1616, 1616, 1621, 1621, 1625, 1625, 1639, 1639, 3477, 3477, 3478, 3478, 3500, 3500, 3505, 3505, 3529, 3529, 3562, 3562, 3565, 3565, 3597, 3597]}}, "density_of_states": {"bin_width_cm-1": 200, "percent_of_modes": [36, 12, 16, 9, 0, 0, 0, 0, 9, 0, 0, 0, 0, 0, 0, 0, 0, 16, 2]}, "mean_frequency_cm-1": 993, "mean_frequency_by_element_cm-1": {"Fe": 176, "O": 391, "H": 1622, "Br": 90}, "debye_temperature_of_the_mean_frequency_K": 1906, "widest_gap_cm-1": 1815, "branch_groups": [{"branches": 20, "range_cm-1": [0, 139], "kinetic_energy_percent": {"Br": 52, "O": 30, "Fe": 15}}, {"branches": 14, "range_cm-1": [152, 214], "kinetic_energy_percent": {"O": 65, "Fe": 12, "H": 12, "Br": 10}}, {"branches": 2, "range_cm-1": [246, 293], "kinetic_energy_percent": {"H": 97}}, {"branches": 22, "range_cm-1": [304, 602], "kinetic_energy_percent": {"H": 64, "O": 31}}, {"branches": 8, "range_cm-1": [630, 688], "kinetic_energy_percent": {"H": 92}}, {"branches": 8, "range_cm-1": [1607, 1659], "kinetic_energy_percent": {"H": 92}}, {"branches": 14, "range_cm-1": [3474, 3578], "kinetic_energy_percent": {"H": 95}}, {"branches": 2, "range_cm-1": [3594, 3623], "kinetic_energy_percent": {"H": 93}}], "zero_point_energy_meV_per_atom": 184.7, "vibrational_free_energy_meV_per_atom": {"50 K": 184, "100 K": 182, "200 K": 171, "298 K": 155, "600 K": 75, "1000 K": -73}, "vibrational_entropy_J_per_K_mol_atoms": {"50 K": 2.5, "100 K": 6.6, "200 K": 13.6, "298 K": 19.0, "600 K": 30.6, "1000 K": 40.3}, "isochoric_heat_capacity_J_per_K_mol_atoms": {"50 K": 4.2, "100 K": 7.9, "200 K": 12.3, "298 K": 14.8, "600 K": 18.0, "1000 K": 20.0}, "isochoric_specific_heat_at_298_K_J_per_g_K": 0.771, "mean_on_site_force_constant_N_per_m": {"Fe": 158, "O": 573, "H": 265, "Br": 50}, "rms_displacement_along_one_axis_at_298_K_Å": {"Fe": 0.139, "O": 0.175, "H": 0.226, "Br": 0.154}, "rms_displacement_along_one_axis_at_0_K_Å": {"Fe": 0.053, "O": 0.08, "H": 0.159, "Br": 0.054}, "rms_displacement_by_axis_at_298_K_Å": {"Fe": {"a": 0.137, "b": 0.147, "c": 0.133}, "O": {"a": 0.177, "b": 0.192, "c": 0.152}, "H": {"a": 0.228, "b": 0.249, "c": 0.197}, "Br": {"a": 0.137, "b": 0.169, "c": 0.156}}}, "ground_state": {"method": "r²SCAN+U+rVV10", "program": "dft", "energy_above_hull_meV_per_atom": 0, "magnetic_order": "ferromagnetic", "kind_of_order_is_decided_in_this_method": false}, "notes_on_the_results": {"notes": ["The zone's boundary is listed only where a wave doubles the cell. The softest mode there has 58% of its kinetic energy on Br, 21% on Fe and 19% on O, and moves the atoms mostly along b.", "The displacements are rough, since they rest on long waves that slide layers, chains or molecules past one another.", "The forces are those of its calculated ferromagnetic order at 0 K.", "The remaining notes are on the crystal's structure and ground state.", "The magnetic order is undecided, since the lowest states are too close to rank with confidence.", "The gap depends on the order: in r²SCAN+U+rVV10 and on the same k-points, another state, with opposed spins and no net moment, has a gap that is 0.06 eV wider."]}, "run_times": {"this_property": ["r²SCAN+U+rVV10 single point, 215 runs (spin-polarised): from 12 s (30 atoms, 32 k-points) to 2.0 min (60 atoms, 16 k-points) on 16 vCPUs, summing to 3.1 h.", "PBEsol+U single point, 2 runs (30 atoms, 24 k-points, spin-polarised): 16 to 17 s each on 4 vCPUs (Intel Xeon).", "PBEsol+U search for the lowest filling of the orbitals (30 atoms, 12 k-points, spin-polarised, light settings): 34 s on 4 vCPUs (Intel Xeon).", "PBEsol+U relaxation, 3 runs (30 atoms, spin-polarised): from 9 s (24 k-points, 2 steps) to 30 s (24 k-points, 10 steps) on 16 vCPUs (Intel Xeon), summing to 52 s.", "PBEsol+U single point with band energies, 2 runs (30 atoms, 120 k-points, spin-polarised): 19 s (bands at 11 k-points) and 33 s (bands at 75 k-points) on 16 vCPUs (Intel Xeon).", "PBEsol+U DFPT permittivity and Born charges with their ground state (30 atoms, 24 k-points, further k-points of its own for the field's response, spin-polarised): 98 s on 16 vCPUs (Intel Xeon).", "phonopy, phonon spectrum and thermal properties from given force constants (30 atoms): 7 s on 4 vCPUs (AMD EPYC).", "phonopy, phonon density of states from given force constants (30 atoms): 3 s on 4 vCPUs (AMD EPYC).", "phonopy, phonon dispersion from given force constants (30 atoms): 1 s on 4 vCPUs (AMD EPYC).", "Together these used 50 vCPU-hours."]}}